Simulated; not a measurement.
{"formula": "C9H20ClO3PV", "space_group": "P-1", "property": "effective masses", "method": {"name": "r²SCAN+rVV10 without spin–orbit coupling or phonons, as the bare bands' conductivity masses, averaged over each edge's carriers at 300 K", "program": "The DFT code and BoltzTraP2 26.3.1"}, "notes": ["A carrier's mass is the harmonic mean over directions.", "The distance to the next band is the least at one k-point, among the states within 0.1 eV of the edge.", "A density-of-states mass is that of one band with both spins which would hold as many carriers.", "The moments are held in their order, which a real crystal may have lost at 300 K. Another order, even of nearly the same energy, can halve or double a heavy mass.", "Values are capped at 50 mₑ. A heavier mass is only rough, and the interpolation's noise can make it far too light.", "Coordinates of k are in the reciprocal axes of the conventional cell.", "The remaining notes are on the crystal's structure and ground state.", "Without a U, the gap in r²SCAN+rVV10 of a compound with moments on an open d shell can be several times too narrow.", "r²SCAN+rVV10 can choose the wrong magnetic order, or give one to a crystal that really has none."], "caution": "Some of these results are doubtful; see the notes after them.", "values": {"electron_mass_mₑ": "over 50", "electron_masses_by_direction_mₑ": {"at 11° from c": "over 50", "at 16° from the normal to the bc plane": "over 50", "at 4° from the normal to the ac plane": "over 50"}, "electron_density_of_states_mass_mₑ": 10, "effective_density_of_conduction_states_at_300_K_per_cm3": 8.2e+20, "conduction_bottom_at": "zone-boundary point k = (0.5, 0.5, −0.5)", "distance_to_the_next_conduction_band_of_its_spin_eV": 0.03, "distance_to_the_conduction_bottom_of_the_other_spin_eV": 0.23, "hole_mass_mₑ": "over 50", "hole_masses_by_direction_mₑ": {"along c": "over 50", "at 23° from [111]": "over 50", "at 15° from [1−10]": "over 50"}, "hole_density_of_states_mass_mₑ": 15, "effective_density_of_valence_states_at_300_K_per_cm3": 1.4e+21, "valence_top_at": "zone-boundary point k = (0.5, −0.5, 0)", "distance_to_the_next_valence_band_of_its_spin_eV": 0.04, "distance_to_the_valence_top_of_the_other_spin_eV": 1.7}, "structure": {"cell": {"a": 8.308, "b": 8.732, "c": 10.022, "alpha": 118.86, "beta": 100.99, "gamma": 92.31}, "sites": [["V", "2i", 0.1165, 0.0024, 0.1473], ["H", "2i", 0.0037, 0.6431, 0.264], ["H", "2i", 0.051, 0.3919, 1.0063], ["H", "2i", 0.1067, 0.4352, 0.6416], ["H", "2i", 0.1738, 0.52, 0.8458], ["H", "2i", 0.1073, 0.7223, 0.6382], ["H", "2i", 0.1892, 0.4359, 0.1832], ["H", "2i", 0.1776, 0.8343, 0.4468], ["H", "2i", 0.1989, 0.1672, 0.571], ["H", "2i", 0.2608, 0.4875, 1.0518], ["H", "2i", 0.2438, 0.8051, 0.8252], ["H", "2i", 0.3077, 0.6631, 0.653], ["H", "2i", 0.3633, 0.7481, 0.4718], ["H", "2i", 0.3707, -0.0335, 0.5048], ["H", "2i", 0.4299, 0.2889, 0.1817], ["H", "2i", 0.4392, 0.399, 0.6886], ["H", "2i", 0.4469, 0.4302, 0.8773], ["H", "2i", 0.4337, -0.022, 0.7601], ["H", "2i", 0.4174, 0.071, 1.0275], ["H", "2i", 0.4913, 0.251, 1.0092], ["H", "2i", 0.4966, 0.2327, 0.7323], ["C", "2i", 0.1199, 0.4005, 0.7337], ["C", "2i", 0.1787, 0.3931, 1.0595], ["C", "2i", 0.2302, 0.256, 0.6987], ["C", "2i", 0.2252, 0.2084, 0.9833], ["C", "2i", 0.2368, 0.7712, 0.7039], ["C", "2i", 0.304, 0.8665, 0.5181], ["C", "2i", 0.3057, 0.9264, 0.6894], ["C", "2i", 0.4023, 0.2053, 1.0547], ["C", "2i", 0.4145, 0.3322, 0.7524], ["P", "2i", 0.184, 0.1054, 0.7665], ["O", "2i", 0.0024, 0.9679, 0.2905], ["O", "2i", 0.1083, 0.0933, 0.9976], ["O", "2i", 0.239, 0.8595, 0.1008], ["Cl", "2i", 0.2564, 0.2659, 0.3628]], "relaxed_in": "r²SCAN+rVV10", "starting_structure": "a measured one from the Crystallography Open Database"}, "ground_state": {"method": "r²SCAN+rVV10", "program": "dft", "energy_above_hull_meV_per_atom": 85, "magnetic_order": "ferromagnetic", "kind_of_order_is_decided_in_this_method": false}, "notes_on_the_results": {"notes": ["Electrons, whose edge lies at the zone-boundary point k = (0.5, 0.5, −0.5): 60 mₑ at 11° from c, 92 at 16° from the normal to the bc plane and 260 at 4° from the normal to the ac plane, with a harmonic mean of 95. Their density-of-states mass, that of one band with both spins which would hold as many carriers as all their valleys do, is 10.2 mₑ. At the edge's own wavevector, the next band of its spin lies 0.08 eV higher. Among the states within 0.1 eV of the edge, that vertical distance falls to about 0.03 eV. The other spin's edge lies about 0.23 eV higher.", "Holes, whose edge lies at the zone-boundary point k = (0.5, −0.5, 0): 79 mₑ along c, 4600 at 23° from [111] and 35000 at 15° from [1−10], with a harmonic mean of 230. Their density-of-states mass, that of one band with both spins which would hold as many carriers as all their valleys do, is 14.7 mₑ. At the edge's own wavevector, the next band of its spin lies 0.09 eV lower. Among the states within 0.1 eV of the edge, that vertical distance falls to about 0.04 eV. The other spin's edge lies about 1.70 eV lower.", "HSE06 puts the valence top at zone-boundary point k = (0.5, 0.5, −0.5), so the holes' masses may differ from these.", "The gap of these bands, 2.45 eV, is well under HSE06's, 4.53, but HSE06 can overstate the gaps of such compounds, so either may be the nearer.", "The remaining notes are on the crystal's structure and ground state.", "The crystal's relaxation moved far from the starting structure.", "Its volume ends 8% smaller than in the measured structure from which it began. The calculation leaves out thermal and zero-point expansion.", "The magnetic order is undecided, since the lowest states are too close to rank with confidence."], "on_the_method": {"known_error": "We have no test on magnets or on crystals of molecules or on bands as narrow as its electrons' and holes', whose masses depend strongly on the functional, and whose real carriers often hop as small polarons."}}, "run_times": {"this_property": ["r²SCAN+rVV10 single point with band energies, 4 runs (70 atoms, 96 k-points, spin-polarised): from 36 s (bands at 40 k-points) to 4.6 min (bands at 320 k-points) on 16 vCPUs, summing to 7.0 min.", "BoltzTraP2, band interpolation and Boltzmann transport (70 atoms, 7 bands, 50 irreducible k-points): 2 s on 4 vCPUs (AMD EPYC).", "Together these used 1.9 vCPU-hours."]}}